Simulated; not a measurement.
{"formula": "PbSn2GeTe4", "space_group": "P2/m", "property": "refractive index and optical absorption", "method": {"name": "r²SCAN+rVV10 by independent particles, moved to HSE06's gap, without excitons, local fields, phonons or spin–orbit coupling", "program": "dft"}, "notes": ["The remaining notes are on the crystal's structure and ground state.", "The ground state's two gaps alone don't show whether spin–orbit coupling has inverted the bands.", "Without spin–orbit coupling, the gap in r²SCAN+rVV10 of a compound of Pb, Bi or Po can be far wider than the real one, as it is in PbTe and Bi₂Te₃."], "caution": "Some of these results are doubtful; see the notes after them.", "values": {"refractive_index_at_589_nm": null, "onset_of_direct_absorption_at_1_per_μm_eV": null}, "structure": {"cell": {"a": 7.684, "b": 4.438, "c": 7.716, "beta": 109.43}, "sites": [["Pb", "1a", 0, 0, 0], ["Sn", "1e", 0.5, 0.5, 0], ["Sn", "1g", 0.5, 0, 0.5], ["Ge", "1f", 0, 0.5, 0.5], ["Te", "2m", 0.2412, 0, 0.7358], ["Te", "2n", 0.2496, 0.5, 0.2615]], "relaxed_in": "r²SCAN+rVV10", "starting_structure": "a calculated one from the Alexandria database"}, "ground_state": {"method": "r²SCAN+rVV10", "program": "dft", "energy_above_hull_meV_per_atom": 37, "magnetic_order": "none"}, "notes_on_the_results": {"notes": ["The unshifted direct gap is under 0.15 eV. The dipoles grow as one over that gap, and a shift doesn't shrink them, so the absorption near the edge can be far too high. So none of the figures in these notes is given as a value.", "Optical spectrum by independent particles, in the DFT code with r²SCAN+rVV10, without excitons, local fields, phonons or spin–orbit coupling. Every transition is moved up by 0.17 eV, which makes the least direct gap 0.30 eV, as in HSE06. That is also its band gap, to within 0.02 eV.", "The transition across r²SCAN+rVV10's least direct gap, at Γ, is weak: its Kane energy 2|p|²/m is 0.30 eV, as a mean over polarisations. The first one at that point whose mean Kane energy is 1 eV or more lies 0.30 eV higher.", "Averaged over polarisations, absorption reaches 1 per μm (10⁴ cm⁻¹) at 0.60 eV, which is 0.32 eV above the band gap of 0.28 eV, and 10 per μm at 0.96 eV. At 589 nm (2.10 eV) it is 130 per μm. Direct absorption that is under 1 per μm, but can still matter in a thick piece, begins at the least direct gap of 0.30 eV.", "The polarisations' onsets lie close together: their spread, from where one reaches 1 per μm to where all do, is 0.06 eV.", "Up to 7 eV, the mean ε₂, smoothed by 0.1 eV, has a peak of 81 at 1.8 eV.", "With the ions held, the mean permittivity is 42.41 in the static limit, for a long-wave index of 6.51 and a birefringence of 0.113. At 589 nm the mean refractive index is 4.11 (4.34 at 28° from c, 4.05 along b and 3.92 at 47° from a), with a birefringence of 0.423. That photon's energy lies above the direct gap, so the index there is the real part of a complex one, and can change fast with the wavelength. The mean index doesn't rise from 656 nm to 486, where it is 5.85 and 3.27, so it has no Abbe number.", "Sunlight (AM1.5G) offers 69.0 mA/cm² above the band gap of 0.28 eV, of which a film 500 nm thick on a mirror, with no reflection at its front, absorbs 64.0. With only the radiative loss of a perfect absorber with that gap, the film's efficiency would be 4.0%.", "The shift exceeds the gap that it corrects, so the strength of the absorption near the edge is uncertain. With Pb, spin–orbit coupling could lower the edge by anything from almost nothing to about 1.2 eV, and no value from this spectrum is corrected for that. If p, d or f levels of Pb and Te form a band edge, spin–orbit coupling mixes them, which can brighten a weak or forbidden transition, though not one that parity forbids."], "on_the_method": {"known_error": "Our tests don't cover a spectrum that fails its checks."}}, "run_times": {"this_property": ["HSE06 single point with band energies, 4 runs (8 atoms, 54 k-points, bands at 5 k-points): 28 to 48 s each on 16 vCPUs (Intel Xeon), summing to 2.3 min.", "r²SCAN+rVV10 single point with independent-particle optics (8 atoms, 120 k-points, 60-point k-mesh for the optics, 104 bands, k·p interpolation between the k-points): 82 s on 4 vCPUs (Intel Xeon).", "r²SCAN+rVV10 single point with independent-particle optics (8 atoms, 120 k-points, 1 k-point for the optics, 12 empty bands): 42 s on 4 vCPUs (Intel Xeon).", "Together these used 45 vCPU-minutes."]}}